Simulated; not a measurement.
{"formula": "Hf2NbGa", "space_group": "P4/mmm", "property": "orbital make-up of the electronic states", "method": {"name": "r²SCAN, with Löwdin's projections of the states", "program": "our DFT code", "known_error": "In our tests on 61 crystals, our DFT code and VASP agreed within 0.05 eV on a centre and 1 point on a share nine times in ten, but another choice of orbitals often changes a share by 10 to 60% of itself, and typically moves a centre by 0.1 eV, or by 0.3 for an early metal's d and 0.7 for a metal's p."}, "notes": ["Our DFT code projects the states on free atoms' orbitals, made orthogonal by Löwdin's method, and our own script averages over energy, so counts and shares are approximate.", "A shell's centre is the mean energy of the middle 80% of its filled states, over all its element's atoms, and its marks are the means around their 10% and 90% points. Its count includes its share of the bonds, so a formally empty shell has one too.", "Energies are from the Fermi level, and states are counted down to −17 eV. A shell may have gaps between its marks, so its centre is a mean and needn't be a level. Weight in a distant band can pull a mark far out, and the centre too.", "Densities of states are of both spins, and are converged to about 5%, except beside narrow peaks and in dips. Those at the Fermi level are averaged over about 0.1 eV, so beside a steep edge they take in its tail.", "The rest of the states lies in shells that aren't named, such as most elements' outer s, or in no orbital, as between the atoms. Most metals' empty p shells aren't projected on, so their neighbours' counts and shares take in part of that weight.", "These states are calculated without spin–orbit coupling, which would split Hf 5d."], "values": {"filled_shells": {"Hf 5d": {"electrons_per_atom": 3.0, "centre_eV": -1.6, "lower_mark_eV": -4.5, "upper_mark_eV": -0.3}, "Nb 4d": {"electrons_per_atom": 4.4, "centre_eV": -1.3, "lower_mark_eV": -3.0, "upper_mark_eV": -0.3}, "Ga 4s": {"electrons_per_atom": 1.1, "centre_eV": -6.67, "lower_mark_eV": -8.4, "upper_mark_eV": -3.3}, "Ga 4p": {"electrons_per_atom": 2.4, "centre_eV": -2.41, "lower_mark_eV": -5.6, "upper_mark_eV": -0.4}}, "states_at_the_fermi_level_per_eV_per_atom": 0.94, "mean_states_per_eV_per_atom_in_ranges_from_the_fermi_level": {"−1.5 to 0 eV": 1.18, "−0.3 to 0 eV": 1.16, "0 to 0.3 eV": 0.76, "0 to 1.5 eV": 0.54}, "shares_at_the_fermi_level_percent": {"Hf 5d": 45, "Nb 4d": 35, "Ga 4p": 12, "the rest": 8}, "states_at_the_fermi_level_per_eV_per_atom_of_its_element": {"Hf 5d": 0.85, "Nb 4d": 1.32, "Ga 4s": 0.018, "Ga 4p": 0.46}}, "structure": {"cell": {"a": 3.458, "c": 6.396}, "sites": [["Hf", "2g", 0, 0, 0.2506], ["Nb", "1c", 0.5, 0.5, 0], ["Ga", "1d", 0.5, 0.5, 0.5]], "relaxed_in": "r²SCAN", "starting_structure": "a calculated one from the Alexandria database"}, "ground_state": {"method": "r²SCAN", "program": "our DFT code", "energy_above_hull_meV_per_atom": 92, "magnetic_order": "none"}, "notes_on_the_results": {"notes": ["Within 1.5 eV of the Fermi level the density of states, per eV and atom and averaged over about 0.1 eV, is highest (1.75) at −0.55 eV. It stays above half of that from −0.97 to +0.03 eV. Within 1.5 eV of the Fermi level it is lowest (0.38) at +0.95 eV."]}, "run_times": {"this_property": ["Our DFT code, r²SCAN single point with density of states (4 atoms, 600 k-points, 3,971-point k-mesh for the density of states): 23 s on 4 vCPUs (AMD EPYC)."]}}